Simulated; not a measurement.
{"material": "amorphous P₂Si₂O₉ on GaN", "family": "amorphous insulators on GaN and silicon carbide", "design": {"channel": "GaN", "host": "P", "guest": "Si", "share": 0.5, "nitrogen": 0}, "what": "one cell of amorphous P₂Si₂O₉", "formula": "O81P18Si18", "method": "Quenched from the melt with the learned potential PET-MAD, which also gave the vibrations, and relaxed with its cell in r²SCAN (our DFT code). The gap with vibrations is from one snapshot, so its difference from the gap at rest is noisy. A gap is at Γ. It passes over one filled level for every 20 anions, and up to as many empty ones that are spread over fewer than ten atoms. The optical permittivity is from r²SCAN in VASP.", "check_against_measurements": {"summary": "Barriers for holes were compared with 18 photoemission values from three groups, mostly of simple oxides on GaN. A change of insulator within one group's values was 0.63 eV off, against 1.03 eV for predicting no change, but among the metal oxides alone it was hardly better than predicting no change. Barriers for electrons failed the same check (1.6 eV off, no better than no change), and oxynitrides, the interface's own dipole and the other properties are unchecked.", "properties": {"barrier for holes": {"bar": "missed, with an error in a change of 0.63 eV, where 0.5 was allowed and predicting no change gives 1.03", "least_change_taken_as_resolved": "0.65 eV"}}, "failed": {"barrier for electrons": "an error in a change of 1.63 eV, against a bar of 0.50 and 1.60 for predicting no change"}}, "known_limit": "Against 12 measured cases on GaN and SiC, ten of this method's conduction edges were within about 0.8 eV, as often high as low. MgO's was about 3 eV too low, and that of an oxide of Al and Ti 1.5 eV too high. So a change in the barrier for electrons between insulators was no better than predicting none.", "caveats": ["By our own rule, a cell is partly crystallised if its cations' strongest Bragg peak is over half a perfect crystal's. Glassy ones have 0.15 to 0.4 of it, and some lie between.", "The hybrid's gaps of these glasses can miss those of real films by about 2 eV either way. Silica's is 9.9 eV against a measured 8.9 (Afanas'ev and Stesmans, 2000), and MgO's barriers on GaN are 2.3 eV for holes and 0.1 for electrons, against a measured 1.2 and 2.8 (Supardan and colleagues, 2019)."], "quench_ps": 13.8, "partly_crystallised": false, "density_g_cm3": 2.078, "optical_permittivity_zz": 2.052, "gap_ev": {"r2scan": 5.292, "hse06": 6.374, "dielectric_dependent_pbe0": 9.614, "dielectric_dependent_pbe0_with_vibrations": 9.051}, "cations": {"P": {"anions_around": 4.0, "median_bond_angstrom": 1.557}, "Si": {"anions_around": 4.111, "median_bond_angstrom": 1.626}}, "largest_force_left_ev_angstrom": 0.051, "structure_from_learned_potential": {"lattice_angstrom": [[12.324, 0.0, 0.0], [0.0, 12.324, 0.0], [0.0, 0.0, 12.324]], "sites_fractional": [["O", 0.4092, 0.3438, 0.8771], ["O", 0.0297, 0.3739, 0.9824], ["O", 0.2831, 0.672, 0.405], ["O", 0.0833, 0.7871, 0.3335], ["P", 0.1161, 0.9097, 0.3024], ["O", 0.5214, 0.2717, 0.6484], ["O", 0.1576, 0.8949, 0.1846], ["P", 0.2046, 0.5592, 0.1544], ["Si", 0.902, 0.3505, 0.9871], ["P", 0.4651, 0.6768, 0.5885], ["O", 0.2203, 0.8724, 0.9755], ["P", 0.0009, 0.7122, 0.3956], ["Si", 0.3352, 0.46, 0.5756], ["O", 0.2658, 0.6774, 0.1683], ["P", 0.7787, 0.8092, 0.4742], ["O", 0.2468, 0.8615, 0.5699], ["P", 0.1124, 0.1339, 0.5832], ["Si", 0.8007, 0.2127, 0.8163], ["Si", 0.1171, 0.2866, 0.9406], ["P", 0.8824, 0.7163, 0.2006], ["O", 0.1504, 0.0316, 0.5137], ["O", 0.1746, 0.5349, 0.2804], ["O", 0.7773, 0.137, 0.9292], ["O", 0.8185, 0.808, 0.2356], ["Si", 0.3139, 0.0679, 0.8091], ["Si", 0.3187, 0.8497, 0.6834], ["O", 0.6636, 0.42, 0.1998], ["O", 0.7936, 0.1791, 0.5164], ["O", 0.724, 0.5946, 0.9637], ["O", 0.2668, 0.0498, 0.0896], ["O", 0.3798, 0.5861, 0.6017], ["P", 0.806, 0.9179, 0.68], ["O", 0.2353, 0.4819, 0.492], ["O", 0.0349, 0.9913, 0.3228], ["O", 0.7181, 0.9826, 0.7271], ["O", 0.9694, 0.8007, 0.9544], ["Si", 0.4507, 0.2829, 0.9838], ["Si", 0.672, 0.1624, 0.468], ["O", 0.8838, 0.9922, 0.609], ["O", 0.533, 0.1849, 0.9463], ["O", 0.7752, 0.8192, 0.6062], ["O", 0.8802, 0.1702, 0.7205], ["O", 0.3351, 0.9732, 0.7206], ["O", 0.9324, 0.7716, 0.4759], ["O", 0.3085, 0.4005, 0.6877], ["P", 0.3831, 0.7309, 0.1515], ["O", 0.5771, 0.2299, 0.2003], ["O", 0.4562, 0.6772, 0.0781], ["O", 0.8845, 0.2386, 0.0636], ["O", 0.7368, 0.546, 0.7121], ["O", 0.3574, 0.2239, 0.0536], ["O", 0.1614, 0.216, 0.0427], ["O", 0.3979, 0.0419, 0.9084], ["Si", 0.9756, 0.8757, 0.8513], ["O", 0.5769, 0.6431, 0.6246], ["O", 0.186, 0.2259, 0.5837], ["O", 0.8409, 0.446, 0.05], ["O", 0.5171, 0.3649, 0.0621], ["O", 0.8794, 0.8581, 0.7638], ["O", 0.5427, 0.0143, 0.1949], ["O", 0.5308, 0.489, 0.7531], ["P", 0.5456, 0.348, 0.5517], ["P", 0.2582, 0.1754, 0.1159], ["O", 0.9966, 0.1573, 0.5386], ["P", 0.5227, 0.0673, 0.8976], ["O", 0.1967, 0.0559, 0.8652], ["O", 0.0875, 0.0765, 0.694], ["O", 0.7731, 0.9179, 0.4283], ["O", 0.4705, 0.71, 0.4659], ["O", 0.272, 0.474, 0.1085], ["O", 0.4254, 0.7399, 0.277], ["O", 0.0463, 0.2038, 0.8665], ["O", 0.2786, 0.776, 0.784], ["O", 0.3226, 0.1904, 0.7624], ["Si", 0.0276, 0.6871, 0.0143], ["Si", 0.1942, 0.572, 0.4041], ["Si", 0.2512, 0.9207, 0.0924], ["Si", 0.5933, 0.1614, 0.6866], ["O", 0.6118, 0.1038, 0.5705], ["O", 0.2481, 0.2001, 0.2302], ["P", 0.7722, 0.183, 0.047], ["Si", 0.6234, 0.1031, 0.2241], ["O", 0.1361, 0.6876, 0.9328], ["P", 0.2562, 0.9635, 0.4893], ["O", 0.0784, 0.6263, 0.4483], ["P", 0.6235, 0.5262, 0.6889], ["O", 0.7408, 0.1068, 0.1372], ["O", 0.9829, 0.0063, 0.874], ["O", 0.4331, 0.3909, 0.5157], ["P", 0.405, 0.6545, 0.3676], ["O", 0.7307, 0.706, 0.4431], ["O", 0.098, 0.589, 0.1002], ["P", 0.821, 0.5697, 0.0244], ["O", 0.2264, 0.9159, 0.3729], ["O", 0.3572, 0.8535, 0.1331], ["O", 0.5239, 0.0884, 0.7691], ["O", 0.4294, 0.7808, 0.6468], ["O", 0.9333, 0.6014, 0.9742], ["O", 0.6928, 0.2814, 0.0443], ["O", 0.5978, 0.988, 0.9391], ["Si", 0.3123, 0.3195, 0.7921], ["O", 0.8478, 0.3229, 0.8699], ["O", 0.0936, 0.8512, 0.7961], ["O", 0.3602, 0.0179, 0.4936], ["Si", 0.1834, 0.7945, 0.8746], ["O", 0.204, 0.3421, 0.8622], ["Si", 0.8815, 0.1241, 0.5958], ["P", 0.6132, 0.3333, 0.1392], ["O", 0.6029, 0.2825, 0.4626], ["O", 0.6869, 0.2234, 0.7539], ["O", 0.6208, 0.4441, 0.5762], ["O", 0.6713, 0.1171, 0.3482], ["O", 0.8235, 0.6175, 0.1461], ["O", 0.4305, 0.5411, 0.3479], ["O", 0.9848, 0.7412, 0.1336], ["O", 0.9369, 0.6514, 0.3065], ["Si", 0.0752, 0.0842, 0.8256]]}, "structure_after_r2scan": {"lattice_angstrom": [[13.341, 0.751, 0.253], [0.751, 12.015, 0.39], [0.253, 0.39, 11.818]], "sites_fractional": [["O", 0.3568, 0.3535, 0.9111], ["O", 0.9951, 0.3633, 0.9883], ["O", 0.285, 0.6633, 0.3683], ["O", 0.0673, 0.8139, 0.3504], ["P", 0.0928, 0.9352, 0.3005], ["O", 0.5356, 0.2394, 0.6711], ["O", 0.1248, 0.9105, 0.1758], ["P", 0.2278, 0.5214, 0.1473], ["Si", 0.8747, 0.3677, 0.9913], ["P", 0.4495, 0.6783, 0.563], ["O", 0.2008, 0.8639, 0.9691], ["P", 0.0098, 0.72, 0.4081], ["Si", 0.3383, 0.469, 0.5865], ["O", 0.2684, 0.6441, 0.141], ["P", 0.8088, 0.816, 0.4912], ["O", 0.2387, 0.8919, 0.5612], ["P", 0.0964, 0.1588, 0.5777], ["Si", 0.7986, 0.2276, 0.8223], ["Si", 0.0947, 0.2918, 0.9402], ["P", 0.9349, 0.7326, 0.1855], ["O", 0.1483, 0.0753, 0.4897], ["O", 0.1824, 0.5197, 0.2754], ["O", 0.8034, 0.1392, 0.9392], ["O", 0.8974, 0.8501, 0.1852], ["Si", 0.3156, 0.0747, 0.7969], ["Si", 0.3213, 0.8722, 0.6625], ["O", 0.6262, 0.3685, 0.2143], ["O", 0.7928, 0.2138, 0.5149], ["O", 0.7968, 0.6863, 0.9378], ["O", 0.2464, 0.0407, 0.0716], ["O", 0.3659, 0.6013, 0.5901], ["P", 0.8225, 0.9443, 0.6922], ["O", 0.2515, 0.4812, 0.493], ["O", 0.0171, 0.0272, 0.3225], ["O", 0.7377, 0.0128, 0.7525], ["O", 0.9983, 0.7842, 0.956], ["Si", 0.4148, 0.2735, 0.0067], ["Si", 0.6879, 0.1734, 0.4736], ["O", 0.8836, 0.0197, 0.6099], ["O", 0.4916, 0.1827, 0.9389], ["O", 0.7903, 0.8499, 0.6253], ["O", 0.8795, 0.197, 0.7206], ["O", 0.3461, 0.994, 0.6925], ["O", 0.9441, 0.7517, 0.5094], ["O", 0.2926, 0.4262, 0.7047], ["P", 0.3626, 0.7123, 0.1159], ["O", 0.5709, 0.1709, 0.1963], ["O", 0.416, 0.6958, 0.0087], ["O", 0.8444, 0.2657, 0.0842], ["O", 0.6752, 0.536, 0.7519], ["O", 0.34, 0.1999, 0.0843], ["O", 0.1567, 0.2299, 0.0462], ["O", 0.3946, 0.0292, 0.8953], ["Si", 0.9954, 0.8758, 0.8543], ["O", 0.5518, 0.6277, 0.6015], ["O", 0.1508, 0.2525, 0.598], ["O", 0.8288, 0.4886, 0.0338], ["O", 0.4892, 0.3343, 0.0809], ["O", 0.8953, 0.883, 0.7794], ["O", 0.6268, 0.9495, 0.2629], ["O", 0.4842, 0.4933, 0.7545], ["P", 0.5433, 0.3304, 0.5779], ["P", 0.2369, 0.1599, 0.123], ["O", 0.9882, 0.1869, 0.5299], ["P", 0.5065, 0.0555, 0.913], ["O", 0.2039, 0.0504, 0.8421], ["O", 0.0761, 0.0776, 0.6839], ["O", 0.8235, 0.9168, 0.4206], ["O", 0.4518, 0.7045, 0.4304], ["O", 0.3053, 0.4279, 0.1318], ["O", 0.4294, 0.6852, 0.2265], ["O", 0.0501, 0.2033, 0.8653], ["O", 0.2874, 0.7963, 0.7713], ["O", 0.3138, 0.2077, 0.7699], ["Si", 0.0676, 0.6575, 0.0035], ["Si", 0.2057, 0.5677, 0.3943], ["Si", 0.2215, 0.9136, 0.0863], ["Si", 0.6325, 0.1261, 0.7123], ["O", 0.6536, 0.0928, 0.5801], ["O", 0.2109, 0.1583, 0.2433], ["P", 0.7681, 0.1837, 0.0564], ["Si", 0.6586, 0.0658, 0.2473], ["O", 0.1654, 0.6709, 0.9135], ["P", 0.2415, 0.9878, 0.4609], ["O", 0.097, 0.6291, 0.4444], ["P", 0.5822, 0.5161, 0.7026], ["O", 0.7578, 0.0927, 0.147], ["O", 0.0091, 0.0029, 0.8853], ["O", 0.4357, 0.3827, 0.549], ["P", 0.4024, 0.6296, 0.3448], ["O", 0.7558, 0.7196, 0.4786], ["O", 0.1396, 0.5355, 0.0687], ["P", 0.8616, 0.6101, 0.0095], ["O", 0.1999, 0.9313, 0.3578], ["O", 0.3158, 0.8338, 0.142], ["O", 0.5509, 0.0593, 0.7875], ["O", 0.4205, 0.7929, 0.6114], ["O", 0.9759, 0.5843, 0.972], ["O", 0.6655, 0.2576, 0.0367], ["O", 0.5623, 0.9808, 0.9948], ["Si", 0.2843, 0.3357, 0.8098], ["O", 0.8264, 0.3413, 0.8735], ["O", 0.099, 0.8443, 0.7788], ["O", 0.3396, 0.0257, 0.4409], ["Si", 0.1914, 0.7908, 0.8588], ["O", 0.1693, 0.3585, 0.8593], ["Si", 0.8827, 0.157, 0.5918], ["P", 0.5863, 0.2896, 0.146], ["O", 0.5972, 0.282, 0.4713], ["O", 0.6901, 0.2201, 0.7725], ["O", 0.6087, 0.4227, 0.6048], ["O", 0.7008, 0.1281, 0.3527], ["O", 0.8677, 0.6476, 0.1387], ["O", 0.4339, 0.5106, 0.3616], ["O", 0.0439, 0.6987, 0.1375], ["O", 0.9494, 0.6748, 0.3157], ["Si", 0.0852, 0.0824, 0.8211]]}, "run_times": ["r²SCAN and HSE06 on the channel's crystal in our DFT code (4 atoms): 11 s on 16 vCPUs (Intel Xeon).", "melt, quench and vibrations of the glass with PET-MAD, 6 runs (117 atoms): 1,514 to 3,008 s each on 4 vCPUs (AMD EPYC, Intel Xeon).", "r²SCAN relaxation of the glass in our DFT code, 6 runs (117 atoms): 183 to 1,057 s each on 16 vCPUs (AMD EPYC).", "levels of the glass in our DFT code, once with HSE06 and twice with dielectric-dependent PBE0, 6 runs (117 atoms): 254 to 480 s each on 16 vCPUs (AMD EPYC).", "melt and quench of the insulator on the channel with PET-MAD, 10 runs (294 atoms): 775 to 1,729 s each on 16 vCPUs (AMD EPYC, Intel Xeon).", "r²SCAN relaxation of the stack in our DFT code, 10 runs (384 atoms): 437 to 1,149 s each on 16 vCPUs (AMD EPYC, Intel Xeon)."]}